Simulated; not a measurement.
{"formula": "Cs4CaMn3F12", "space_group": "Im-3m", "property": "magnetic ground state among collinear orders", "method": {"name": "r²SCAN+U (U = 1.7 eV on Mn)", "program": "dft", "known_error": "On oxides and halides with a U in our tests, it told rightly whether a magnet has a net moment or is an antiferromagnet in 158 of 184, missed measured ordered moments by 0.3 μB on average, and gave an order to 10 of 11 that really have none. Its competing phases and elements may have used any of our builds. Put on one zero, their energies agreed within 0.13 meV per atom in nine of ten, but about one magnetic run in fifty ended in another state."}, "notes": ["The moments are spins alone, and a site's is that within a sphere whose radius is about 0.4 of its atom's shortest bond.", "In our tests on five chlorides and bromides, the gap in r²SCAN with a U was up to 1.5 eV too narrow. We have tested no fluoride, whose gap may be several eV too narrow."], "caution": "Some of these results are doubtful; see the notes after them.", "values": {"magnetic_order": "antiferromagnetic", "kind_of_order_is_decided_in_this_method": true, "net_moment_μB_per_formula_unit": 0.0, "site_moments_μB": {"Mn": [4.26, -4.26]}, "list_of_orders": [{"order": "the ground state's order (spins opposed in all of the Mn–Mn pairs at 4.38 Å)", "energy_meV_per_magnetic_atom": -14.0}, {"order": "spins opposed in 2/3 of the Mn–Mn pairs at 4.38 Å", "energy_meV_per_magnetic_atom": -9.5}, {"order": "spins opposed in 1/3 of the Mn–Mn pairs at 4.38 Å", "energy_meV_per_magnetic_atom": -4.8}, {"order": "parallel spins", "energy_meV_per_magnetic_atom": 0}]}, "structure": {"cell": {"a": 8.755}, "sites": [["Cs", "8c", 0.25, 0.25, 0.25], ["Ca", "2a", 0, 0, 0], ["Mn", "6b", 0, 0.5, 0.5], ["F", "12d", 0.25, 0, 0.5], ["F", "12e", 0.2582, 0, 0]], "relaxed_in": "r²SCAN+U (U = 1.7 eV on Mn)", "starting_structure": "a calculated one from the Alexandria database"}, "ground_state": {"method": "r²SCAN+U", "program": "dft", "energy_above_hull_meV_per_atom": 2}, "notes_on_the_results": {"notes": ["By their coarse meshes of k-points, the list's energies can be several meV off.", "Spins are opposed in all of the Mn–Mn pairs at 4.38 Å and in none at 6.19 Å. The spins form alternating (111) layers, 2.5 Å apart. The pairs that F bridges at over 140° are Mn–F–Mn at 4.38 Å (180°), all opposed.", "This is the lowest state found from four collinear starts. The list's distances and energies, per Mn, are from rougher runs with fewer k-points, on the structure relaxed from parallel spins. With the full k-points, and relaxed only where that promised a gain, this state lies 14.1 meV per Mn below parallel spins. Relaxing this order promised next to no gain, so its structure is the one to which the parallel start relaxed."]}}